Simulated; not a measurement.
{"formula": "C12H11NO6", "space_group": "P-1", "property": "orbital make-up of the electronic states", "method": {"name": "r²SCAN+rVV10, with Löwdin's projections of the states", "program": "our DFT code", "known_error": "In our tests on 61 crystals, our DFT code and VASP agreed within 0.05 eV on a centre and 1 point on a share nine times in ten, but another choice of orbitals often changes a share by 10 to 60% of itself, and typically moves a centre by 0.1 eV, or by 0.3 for an early metal's d and 0.7 for a metal's p."}, "notes": ["Our DFT code projects the states on free atoms' orbitals, made orthogonal by Löwdin's method, and our own script averages over energy, so counts and shares are approximate.", "A shell's centre is the mean energy of the middle 80% of its filled states, over all its element's atoms, and its marks are the means around their 10% and 90% points. Its count includes its share of the bonds, so a formally empty shell has one too.", "What a shell has below the lowest energy that is counted, as in the 2s bands of N, O and F, is left out, so its count can be short.", "Energies are from the valence-band top, and states are counted down to −12 eV. A shell may have gaps between its marks, so its centre is a mean and needn't be a level. Weight in a distant band can pull a mark far out, and the centre too.", "The shares of the highest filled and the lowest empty state are means over any states that are degenerate with them. Those within 0.3 eV can differ, since a flatter band nearby can outweigh that state.", "The rest of the states lies in shells that aren't named, such as most elements' outer s, or in no orbital, as between the atoms.", "The remaining notes are on the crystal's structure and ground state.", "In a crystal of molecules, the gap in r²SCAN+rVV10 was typically 35 to 45% narrower than by G₀W₀ in our tests."], "structure": {"cell": {"a": 7.671, "b": 7.648, "c": 10.717, "alpha": 88.02, "beta": 85.86, "gamma": 63.14}, "sites": [["C", "2i", 0.0454, 0.2109, 0.0076], ["C", "2i", 0.0533, 0.1559, 0.8826], ["C", "2i", 0.0967, 0.7374, 0.1936], ["C", "2i", 0.1029, 0.2131, 0.2994], ["C", "2i", 0.1191, 0.6218, 0.9457], ["C", "2i", 0.1527, 0.7502, 0.5497], ["C", "2i", 0.2135, 0.0887, 0.0772], ["C", "2i", 0.2432, 0.0824, 0.1998], ["C", "2i", 0.2555, 0.5716, 0.1447], ["C", "2i", 0.2691, 0.5117, 0.022], ["C", "2i", 0.3784, 0.2114, 0.5856], ["C", "2i", 0.4332, 0.9302, 0.2407], ["H", "2i", 0.0925, 0.6726, 0.4976], ["H", "2i", 0.0911, 0.7795, 0.2894], ["H", "2i", 0.1291, 0.5709, 0.8511], ["H", "2i", 0.1796, 0.027, 0.8461], ["H", "2i", 0.1761, 0.8577, 0.4914], ["H", "2i", 0.2765, 0.1476, 0.5882], ["H", "2i", 0.2896, 0.6472, 0.588], ["H", "2i", 0.3359, 0.9803, 0.0207], ["H", "2i", 0.3156, 0.3446, 0.641], ["H", "2i", 0.3925, 0.3794, 0.9875], ["H", "2i", 0.4143, 0.2394, 0.4895], ["O", "2i", 0.0157, 0.8596, 0.6518], ["O", "2i", 0.1019, 0.3631, 0.3331], ["O", "2i", 0.4135, 0.5288, 0.326], ["O", "2i", 0.4347, 0.1821, 0.8291], ["O", "2i", 0.4405, 0.9295, 0.365], ["O", "2i", 0.4708, 0.7109, 0.8065], ["N", "2i", 0.41, 0.4551, 0.2267]], "relaxed_in": "r²SCAN+rVV10", "starting_structure": "a measured one from the Crystallography Open Database"}, "values": {"filled_shells": {"C 2p": {"electrons_per_atom": 2.6, "centre_eV": -4.68, "lower_mark_eV": -8.9, "upper_mark_eV": -1.0}, "H 1s": {"electrons_per_atom": 0.7, "centre_eV": -5.06, "lower_mark_eV": -9.3, "upper_mark_eV": -2.4}, "O 2p": {"electrons_per_atom": 4.4, "centre_eV": -3.47, "lower_mark_eV": -7.7, "upper_mark_eV": -0.9}, "N 2p": {"electrons_per_atom": 1.9, "centre_eV": -7.59, "lower_mark_eV": -8.3, "upper_mark_eV": -6.1}}, "shares_within_0.3_eV_of_the_valence_band_top_percent": {"C 2p": 74, "O 2p": 25, "the rest": 1}, "shares_within_0.3_eV_of_the_conduction_band_bottom_percent": {"C 2p": 45, "O 2p": 35, "N 2p": 17, "the rest": 3}, "shares_of_the_highest_filled_state_percent": {"C 2p": 83, "O 2p": 16, "the rest": 1}, "shares_of_the_lowest_empty_state_percent": {"C 2p": 46, "O 2p": 34, "N 2p": 18, "the rest": 2}}, "ground_state": {"method": "r²SCAN+rVV10", "program": "our DFT code", "energy_above_hull_meV_per_atom": 356, "magnetic_order": "none"}, "run_times": {"this_property": ["Our DFT code, r²SCAN+rVV10 single point with density of states (60 atoms, 48 k-points, 384-point k-mesh for the density of states): 1.8 min on 16 vCPUs (AMD EPYC)."]}}